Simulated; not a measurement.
{"formula": "TiTa2", "space_group": "P4_2/mnm", "property": "plasma frequency and Fermi velocity", "method": {"name": "r²SCAN", "program": "The DFT code and BoltzTraP2 26.3.1", "known_error": "In our tests on 28 metals, its plasma frequencies missed the measured ones by 13% in the median and were mostly too high, most of all in the magnets Fe and FeSn, at 1.7 and 2.6 times the measured."}, "notes": ["BoltzTraP2 interpolated the bands from 1800 irreducible k-points. The sums over the Fermi surface are at 300 K, without spin–orbit coupling. The plasma frequency is Drude's, unscreened. All electrons are taken to have one mean free path λ, which isn't calculated. Correlations that make electrons heavier are left out."], "structure": {"cell": {"a": 10.139, "c": 5.173}, "sites": [["Ti", "2a", 0, 0, 0], ["Ti", "8i", 0.0683, 0.7393, 0], ["Ta", "4f", 0.3954, 0.3954, 0], ["Ta", "8i", 0.1276, 0.4646, 0], ["Ta", "8j", 0.1792, 0.1792, 0.2513]], "relaxed_in": "r²SCAN", "starting_structure": "a calculated one from the Open Quantum Materials Database"}, "values": {"plasma_frequency_eV": 1.94, "rms_fermi_velocity_1e5_m_per_s": 1.56, "resistivity_times_mean_free_path_1e-16_ohm_m2": 22.7, "lowest_plasma_frequency_eV": 1.73, "highest_plasma_frequency_eV": 2.29, "resistivity_times_mean_free_path_along_best_axis_1e-16_ohm_m2": 17.7, "resistivity_times_mean_free_path_along_worst_axis_1e-16_ohm_m2": 26.5}, "ground_state": {"method": "r²SCAN", "program": "dft", "energy_above_hull_meV_per_atom": 49, "magnetic_order": "none"}, "notes_on_the_results": {"notes": ["The plasma frequency is 1.73 eV in the ab plane and 2.29 along c, with a root mean square of 1.94. On their own k-mesh, these sums have 1.04 states per eV and atom at the Fermi level.", "The resistivity times λ is 26.5 × 10⁻¹⁶ Ω m² in the ab plane and 17.7 along c, with a harmonic mean of 22.7."]}, "run_times": {"this_property": ["r²SCAN single point with band energies, 15 runs (30 atoms, 80 k-points): from 31 s (bands at 54 k-points) to 2.8 min (bands at 350 k-points) on 16 vCPUs (Intel Xeon), summing to 26 min.", "BoltzTraP2, band interpolation and Boltzmann transport, 6 runs (30 atoms): from 5 s (21 bands, 27 irreducible k-points) to 34 s (23 bands, 1,800 irreducible k-points) on 4 vCPUs (AMD EPYC), summing to 66 s.", "Together these used 7.1 vCPU-hours."]}}